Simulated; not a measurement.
{"material": "amorphous SiO₂/largely crystalline HfO₂ with an oxide layer of Ba, at 3.6×10¹⁴ cations/cm²", "family": "thinner and thicker dipole layers between amorphous silica and largely crystalline hafnia", "design": {"dopant": "Ba", "codopant": null, "share": 50, "cations": 4}, "added_cations_1e14_per_cm2": {"Ba": 3.63}, "method": "Learned potentials made this structure. NEP89 quenched the two films, and PET-MAD relaxed them, and then, with every mass set to 25 u, melted the middle of the stack at 5000 K, held it at 3200 K for 4.5 ps, cooled it to 1400 K in 9 ps and then to 100 K, and relaxed it. r²SCAN at 500 eV (PAW, Γ point, dipole correction) then relaxed it for up to 12 steps, towards 0.12 eV/Å. Atoms tagged 0 stayed where the potentials put them, and those tagged 2 moved as one body. The undoped stacks' and crystalline oxides' values were calculated beforehand in the DFT code, with the same PAW files. A threshold shift is the vacuum step of a blank, which is the same stack with a layer of HfO₂, less this stack's. The blank's layer has as many cations as this one. What HSE06 adds to the blank is taken from a blank with eight. No cell was tested for whether bonds still join the silica to the hafnia.", "check_against_measurements": "At this dose the method failed its check. With La, Al and Y, mean shifts from the blank were 0.165 V off, where predicting no shift gives 0.166, though the three came out in the measured order. From the stack with no layer, which wasn't the check's zero, they were 0.05 V off. The measured values were interpolated or scaled from other doses, and the other elements and quantities are unchecked at this one. No measured shift was compared for Ba.", "limits": "There is no silicon channel, gate metal or fixed charge, and the layer was put at the interface by hand. The potentials have no explicit long-range electrostatics. PET-MAD's energies favour large dipoles more than r²SCAN's do, so it probably exaggerates differences between layers. The slab's free faces can set its gap. The melt's height is fixed by an assumed volume for each oxide, which the added thickness mostly repeats.", "note": "This is one small glass. Its step scatters from glass to glass by 0.6 to 1.2 V, depending on the layer, so only the mean of many is a prediction. A state's shares are as the DFT code divides it among the atoms, and another division would give other shares.", "zero_of_the_shifts": "The blank only adds HfO₂ to HfO₂, which should shift nothing, yet its vacuum step lies 0.21 ± 0.05 V from that of the stack with no layer, for an unknown cause. So the zero of these shifts is unsure by about that much, and those from the blank were mostly more negative than the measured ones.", "threshold_shift_of_all_cells_V": {"mean": -0.871, "standard_error": 0.087, "cells": 127, "mean_from_the_stack_with_no_layer": -0.658}, "r2SCAN": {"vacuum_step_hafnia_less_silica_eV": -0.53, "slab_gap_eV": 4.129, "highest_filled_state_shares": {"O": 0.94, "Si": 0.04, "Hf": 0.0, "Ba": 0.03}, "lowest_empty_state_shares": {"O": 0.52, "Si": 0.02, "Hf": 0.4, "Ba": 0.07}, "threshold_shift_V": -1.462, "largest_force_left_eV_per_angstrom": 0.095, "dopants": {"Ba": {"effective_coordination_number": 4.98, "oxygen_bond_angstrom": 2.636, "share_of_its_oxygens_on_Si": 0.72, "share_of_its_oxygens_on_Hf": 0.56}}, "Si_O_Si_bridges": 44, "oxygens_on_one_Si": 9, "O_O_bonds": 0}, "structure_from_the_learned_potentials": {"cell_angstrom": [10.5, 10.5, 28.0], "elements": "O O O Si O Si O Si O O O Si Si O Si O Si O O Si O O O Si Si O O O Si Si O Si O Si O Si O Si O Si O O Si O Si O O O O Si O O O O O O O O O O Si O Si O Si O O O O O Si O Hf Hf O Hf O O O O O O Hf O Hf Hf O Hf O Hf O O O O O Hf Hf Hf O O Hf O Hf O O O O Hf Hf O O O Hf O O O Hf O O Hf O O O Hf O O O O O O Hf O Hf O O O Hf O O Hf O O Hf O Ba Ba Ba O O O O Ba", "tags": "11101001101000111110100100000011100101010110010010110101001111001000111022211212212212111122111211121212112121212212112221222121211121221212122111111111", "positions_angstrom": [[2.677, 5.722, 9.929], [1.95, 4.738, 12.184], [4.612, 0.164, 9.837], [3.048, 6.274, 8.478], [3.683, 8.936, 11.671], [3.704, 4.766, 6.013], [3.866, 1.414, 7.523], [2.054, 8.829, 11.705], [7.624, 2.128, 14.733], [5.513, 8.206, 5.398], [8.386, 4.473, 10.078], [8.765, 9.824, 6.331], [5.03, 0.634, 8.34], [2.208, 0.648, 5.574], [10.25, 9.357, 13.585], [1.647, 7.32, 12.218], [5.622, 7.224, 9.055], [9.592, 0.358, 13.98], [8.305, 1.83, 9.901], [8.962, 6.721, 6.522], [3.426, 6.126, 13.827], [8.94, 5.704, 7.802], [10.147, 10.12, 5.486], [1.931, 6.005, 13.179], [7.987, 1.631, 8.317], [7.657, 6.452, 5.551], [0.04, 3.918, 8.959], [5.44, 9.821, 7.448], [5.764, 9.775, 5.842], [8.961, 4.293, 8.598], [1.219, 9.723, 12.849], [5.058, 9.548, 10.971], [0.654, 1.207, 9.386], [3.611, 1.467, 5.923], [2.461, 5.691, 5.41], [5.025, 6.009, 14.035], [8.666, 0.412, 7.52], [8.465, 3.004, 11.065], [1.766, 6.825, 7.657], [0.586, 10.074, 9.159], [6.324, 6.992, 7.595], [5.954, 5.879, 9.939], [2.784, 4.413, 10.87], [6.371, 1.542, 8.39], [6.106, 6.777, 5.99], [8.35, 2.107, 12.447], [8.414, 3.063, 7.668], [5.112, 5.533, 5.587], [1.627, 9.297, 10.221], [1.471, 6.856, 6.048], [6.004, 8.432, 10.098], [9.695, 9.412, 9.478], [4.819, 0.511, 5.246], [0.862, 5.662, 14.309], [8.879, 8.308, 6.927], [4.359, 4.176, 11.246], [3.632, 4.993, 7.633], [3.628, 3.132, 5.6], [9.174, 8.561, 12.738], [10.168, 2.993, 11.23], [9.016, 1.934, 13.912], [5.504, 7.199, 15.013], [1.202, 9.896, 5.993], [1.726, 8.403, 5.513], [5.804, 4.96, 11.291], [1.096, 9.805, 7.597], [4.09, 7.516, 8.676], [7.354, 10.024, 5.514], [6.816, 3.735, 11.581], [2.186, 3.075, 10.225], [0.606, 2.735, 9.943], [10.402, 6.494, 5.78], [4.157, 9.409, 22.32], [9.414, 9.404, 22.332], [5.304, 0.656, 22.754], [0.224, 8.3, 17.034], [0.926, 6.249, 16.938], [0.377, 2.404, 20.935], [3.754, 2.71, 17.931], [5.629, 5.908, 20.935], [5.3, 4.158, 22.749], [3.194, 2.63, 14.401], [4.153, 5.905, 22.319], [8.16, 2.404, 20.749], [5.478, 1.637, 17.899], [1.495, 0.656, 21.217], [7.139, 4.086, 19.242], [7.892, 9.234, 18.428], [9.183, 7.466, 18.198], [8.09, 5.82, 18.623], [0.38, 9.406, 20.937], [8.155, 5.907, 20.748], [1.508, 7.812, 19.016], [1.661, 3.409, 16.559], [3.826, 5.531, 16.925], [1.49, 7.654, 21.213], [3.706, 3.628, 15.977], [1.759, 2.519, 18.486], [6.689, 8.822, 16.86], [2.864, 0.66, 22.692], [7.091, 3.808, 15.801], [0.057, 7.65, 22.747], [2.424, 6.092, 18.308], [5.299, 7.656, 22.75], [5.391, 4.556, 14.725], [7.04, 0.647, 19.052], [8.118, 0.656, 22.71], [2.966, 9.45, 18.577], [4.154, 2.405, 22.322], [1.623, 4.378, 19.141], [2.902, 5.902, 20.73], [10.49, 8.669, 15.035], [1.491, 4.154, 21.215], [2.908, 9.417, 20.732], [9.44, 9.827, 17.421], [5.635, 9.409, 20.94], [8.656, 2.651, 18.694], [6.745, 7.483, 19.044], [2.86, 4.157, 22.688], [9.412, 2.401, 22.332], [0.375, 5.903, 20.932], [6.726, 5.559, 17.095], [8.114, 7.656, 22.705], [6.745, 4.156, 21.231], [0.056, 4.153, 22.749], [5.328, 2.389, 16.033], [2.907, 2.404, 20.731], [10.214, 2.802, 14.583], [2.86, 7.658, 22.682], [4.513, 10.474, 17.839], [5.527, 7.165, 17.145], [7.377, 2.418, 17.263], [9.409, 5.902, 22.331], [8.634, 4.84, 15.213], [8.114, 4.155, 22.705], [8.164, 9.414, 20.749], [0.028, 4.594, 15.766], [0.061, 0.653, 22.752], [3.971, 7.636, 18.319], [6.749, 0.657, 21.234], [1.891, 9.409, 16.921], [5.634, 2.406, 20.941], [6.744, 7.657, 21.232], [1.886, 0.611, 19.142], [5.317, 2.058, 13.026], [8.855, 7.514, 10.492], [1.486, 0.96, 15.244], [9.325, 4.422, 17.797], [5.781, 6.019, 12.561], [5.9, 10.13, 12.181], [10.381, 1.997, 18.085], [7.141, 9.169, 14.298]]}, "structure_after_r2SCAN": {"cell_angstrom": [10.5, 10.5, 28.0], "elements": "O O O Si O Si O Si O O O Si Si O Si O Si O O Si O O O Si Si O O O Si Si O Si O Si O Si O Si O Si O O Si O Si O O O O Si O O O O O O O O O O Si O Si O Si O O O O O Si O Hf Hf O Hf O O O O O O Hf O Hf Hf O Hf O Hf O O O O O Hf Hf Hf O O Hf O Hf O O O O Hf Hf O O O Hf O O O Hf O O Hf O O O Hf O O O O O O Hf O Hf O O O Hf O O Hf O O Hf O Ba Ba Ba O O O O Ba", "tags": "11101001101000111110100100000011100101010110010010110101001111001000111022211212212212111122111211121212112121212212112221222121211121221212122111111111", "positions_angstrom": [[2.661, 5.714, 9.919], [1.993, 4.74, 12.183], [4.61, 0.164, 9.83], [3.048, 6.274, 8.478], [3.704, 8.912, 11.634], [3.704, 4.766, 6.013], [3.866, 1.414, 7.523], [2.076, 8.836, 11.656], [7.662, 2.166, 14.683], [5.513, 8.206, 5.398], [8.393, 4.482, 10.074], [8.765, 9.824, 6.331], [5.03, 0.634, 8.34], [2.208, 0.648, 5.574], [10.296, 9.382, 13.542], [1.651, 7.326, 12.143], [5.626, 7.229, 9.05], [9.635, 0.386, 13.926], [8.309, 1.84, 9.893], [8.962, 6.721, 6.522], [3.443, 6.194, 13.783], [8.94, 5.704, 7.802], [10.147, 10.12, 5.486], [1.952, 6.041, 13.132], [7.987, 1.631, 8.317], [7.657, 6.452, 5.551], [0.04, 3.918, 8.959], [5.44, 9.821, 7.448], [5.764, 9.775, 5.842], [8.961, 4.293, 8.598], [1.257, 9.742, 12.792], [5.07, 9.545, 10.952], [0.629, 1.21, 9.383], [3.611, 1.467, 5.923], [2.461, 5.691, 5.41], [5.044, 6.084, 13.968], [8.666, 0.412, 7.52], [8.471, 3.015, 11.053], [1.766, 6.825, 7.657], [0.585, 10.075, 9.154], [6.324, 6.992, 7.595], [5.962, 5.867, 9.897], [2.802, 4.402, 10.856], [6.371, 1.542, 8.39], [6.106, 6.777, 5.99], [8.366, 2.093, 12.409], [8.414, 3.063, 7.668], [5.112, 5.533, 5.587], [1.663, 9.318, 10.177], [1.471, 6.856, 6.048], [6.014, 8.435, 10.087], [9.712, 9.38, 9.476], [4.819, 0.511, 5.246], [0.867, 5.725, 14.244], [8.879, 8.308, 6.927], [4.383, 4.173, 11.202], [3.632, 4.993, 7.633], [3.628, 3.132, 5.6], [9.21, 8.579, 12.715], [10.176, 3.024, 11.227], [9.05, 1.958, 13.869], [5.541, 7.276, 14.932], [1.202, 9.896, 5.993], [1.726, 8.403, 5.513], [5.815, 4.974, 11.26], [1.096, 9.805, 7.597], [4.09, 7.516, 8.676], [7.354, 10.024, 5.514], [6.843, 3.768, 11.586], [2.189, 3.068, 10.219], [0.609, 2.735, 9.941], [10.402, 6.494, 5.78], [4.246, 9.489, 22.21], [9.503, 9.484, 22.222], [5.393, 0.736, 22.644], [0.323, 8.366, 16.978], [1.004, 6.312, 16.855], [0.467, 2.484, 20.826], [3.823, 2.786, 17.839], [5.719, 5.988, 20.825], [5.389, 4.238, 22.639], [3.266, 2.655, 14.335], [4.242, 5.985, 22.209], [8.249, 2.484, 20.639], [5.565, 1.742, 17.819], [1.584, 0.736, 21.108], [7.212, 4.159, 19.13], [7.982, 9.302, 18.323], [9.261, 7.542, 18.122], [8.163, 5.893, 18.517], [0.47, 9.485, 20.827], [8.244, 5.987, 20.638], [1.586, 7.903, 18.903], [1.726, 3.465, 16.456], [3.905, 5.591, 16.848], [1.579, 7.734, 21.104], [3.765, 3.69, 15.892], [1.829, 2.601, 18.382], [6.768, 8.894, 16.768], [2.953, 0.74, 22.583], [7.148, 3.893, 15.701], [0.146, 7.73, 22.637], [2.506, 6.168, 18.212], [5.389, 7.736, 22.641], [5.426, 4.628, 14.638], [7.147, 0.738, 18.941], [8.207, 0.736, 22.601], [3.06, 9.541, 18.47], [4.244, 2.485, 22.212], [1.698, 4.457, 19.036], [2.992, 5.982, 20.62], [10.568, 8.708, 14.985], [1.58, 4.234, 21.105], [2.998, 9.496, 20.622], [9.528, 9.901, 17.332], [5.724, 9.489, 20.83], [8.731, 2.707, 18.592], [6.812, 7.543, 18.933], [2.949, 4.237, 22.578], [9.501, 2.481, 22.222], [0.464, 5.983, 20.822], [6.815, 5.638, 16.978], [8.204, 7.736, 22.595], [6.834, 4.236, 21.121], [0.146, 4.233, 22.64], [5.399, 2.474, 15.953], [2.996, 2.483, 20.621], [10.244, 2.834, 14.53], [2.95, 7.738, 22.573], [4.612, 10.574, 17.748], [5.603, 7.238, 17.063], [7.457, 2.512, 17.161], [9.498, 5.982, 22.221], [8.696, 4.897, 15.096], [8.203, 4.235, 22.595], [8.253, 9.493, 20.639], [0.067, 4.644, 15.712], [0.15, 0.733, 22.642], [4.042, 7.722, 18.212], [6.838, 0.737, 21.124], [1.988, 9.485, 16.817], [5.723, 2.486, 20.831], [6.834, 7.737, 21.122], [1.968, 0.689, 19.028], [5.371, 2.067, 13.017], [8.93, 7.446, 10.53], [1.518, 1.009, 15.164], [9.401, 4.501, 17.686], [5.778, 6.075, 12.489], [5.9, 10.144, 12.16], [10.451, 2.076, 17.963], [7.192, 9.273, 14.243]]}, "run_times": ["melt and quench of 2 cells with the learned potential PET-MAD, 64 runs (152 atoms): 2,449 to 5,325 s each on 4 vCPUs (AMD EPYC, Intel Xeon).", "r²SCAN relaxation, 127 runs (152 atoms): 85 to 1,193 s each on 16 vCPUs (AMD EPYC, Intel Xeon).", "HSE06 single point, 4 runs (152 atoms): 328 to 542 s each on 16 vCPUs (AMD EPYC)."]}